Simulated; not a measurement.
{"formula": "Zn3TeS2", "space_group": "Cc", "property": "band gap under pressure", "method": {"name": "r²SCAN, from cells of slightly less and more volume with the shape and atoms relaxed, at 0 K", "program": "dft", "known_error": "In our tests of r²SCAN on nine mostly stiff crystals without moments, the gap's dE/d ln V was on average 1.0 eV from the measured one and its dE/dP 7 meV per GPa, though a soft crystal's error per GPa can be many times that."}, "notes": ["The slopes leave out spin–orbit coupling, which can change them.", "The remaining notes are on the crystal's structure and ground state.", "The gap in r²SCAN is typically 20 to 30% too narrow, by our tests."], "values": {"gap_slope_with_pressure_meV_per_GPa": 65.4, "gap_slope_with_log_volume_eV": -4.33, "least_direct_gap_slope_with_log_volume_eV": -4.33, "hydrostatic_bulk_modulus_GPa": 66.2}, "structure": {"cell": {"a": 6.892, "b": 11.947, "c": 6.883, "beta": 109.35}, "sites": [["Zn", "4a", 0, 0.0813, 0], ["Zn", "4a", 0.0364, 0.2355, 0.5024], ["Zn", "4a", 0.0448, 0.3992, 0.0326], ["Te", "4a", 0.4021, 0.0859, 0.1348], ["S", "4a", 0.4005, 0.2568, 0.6369], ["S", "4a", 0.4021, 0.4171, 0.1359]], "relaxed_in": "r²SCAN", "starting_structure": "a calculated one from the Alexandria database"}, "ground_state": {"method": "r²SCAN", "program": "dft", "energy_above_hull_meV_per_atom": 42, "band_gap_eV": 2.05, "band_gap_with_spin_orbit_eV": 1.95, "magnetic_order": "none"}, "notes_on_the_results": {"notes": ["With 2% less and more volume (steps of 0.02 in ln V), and the shape and atoms relaxed, the pressure changes by +1.38 and −1.27 GPa, which is a bulk modulus of 66.2 GPa. Each 1% of volume changes a by 0.33%, b by 0.33% and c by 0.33%, and the angles too.", "The r²SCAN gap changes by +87 meV when squeezed and by −86 meV when stretched, so dE/d ln V is −4.33 eV and dE/dP is 65.4 meV per GPa.", "The gap stays direct, so the least direct gap has nearly the same slope."]}, "run_times": {"this_property": ["r²SCAN relaxation in a fixed cell, 7 runs (12 atoms, 160 k-points): from 12 s (1 step) to 33 s (4 steps) on 16 vCPUs (AMD EPYC), summing to 2.6 min.", "r²SCAN single point with band energies, 3 runs (12 atoms, 36 k-points, bands at 44 k-points): 19 to 27 s each on 4 vCPUs (AMD EPYC), summing to 68 s.", "Together these used 46 vCPU-minutes."]}}